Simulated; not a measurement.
{"formula": "YAu3Al7", "space_group": "R-3c", "property": "Bader charges", "method": {"name": "r²SCAN, with Bader's analysis of the density", "program": "our DFT code", "known_error": "In our tests on over 100 crystals, our DFT code's and VASP's mean charges of an element differed by 0.01 e in the median, and by about 0.3 e at most, in perchlorates, where our DFT code's match a calculation with all the electrons."}, "notes": ["Sites are numbered by element in the order of the structure's list, and are given only where an element's atoms differ by 0.05 e or more.", "A Bader charge is not an oxidation state: in a salt it's usually smaller, and in an alloy it also counts how the atoms share the space.", "Our own script averages the atoms' charges, and gives any maximum of the density on a bond between two like atoms of a non-metal or metalloid to those atoms.", "Electrons between the atoms, as in an electride, count as an atom's unless the density has a maximum there.", "The values leave out spin–orbit coupling."], "values": {"mean_charges_e": {"Y": 1.72, "Au": -3.72, "Al": 1.35}, "charges_of_unlike_sites_e": {"Al1": 1.3, "Al2": 1.36}, "mean_basin_volumes_Å3": {"Y": 15.7, "Au": 36.3, "Al": 10.2}}, "structure": {"cell": {"a": 8.054, "c": 20.966}, "sites": [["Y", "6b", 0, 0, 0], ["Au", "18e", 0.3251, 0, 0.25], ["Al", "6a", 0, 0, 0.25], ["Al", "36f", 0.0099, 0.2049, 0.1372]], "relaxed_in": "r²SCAN", "starting_structure": "a calculated one from the Alexandria database"}, "ground_state": {"method": "r²SCAN", "program": "our DFT code", "energy_above_hull_meV_per_atom": 0, "magnetic_order": "none"}, "run_times": {"this_property": ["Our DFT code, r²SCAN single point with Bader charges (22 atoms, 6×6×6 k-mesh): 16 s on 16 vCPUs (AMD EPYC)."]}}